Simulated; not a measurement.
{"step": "Ru(PhEt)(chd)* → Ru(PhEt)* + chd*", "covered_by": "PhEt*, 2 in the cell, or 1.3 a nm²", "abbreviations": {"PhEt": "ethylbenzene, C8H10", "chd": "1,3-cyclohexadiene, C6H8"}, "face": "Ru(0001)", "about": "Part of a network of reactions for the thermal atomic layer deposition of Ru on itself. The slab was cut from the crystal at rev-vdW-DF2's lattice (a = 2.711, c = 4.276 Å), and is 6.4 Å thick, with its lowest 50% of atoms held. In rev-vdW-DF2's tests of this slab with Cl, CO and an adatom, a finer k-mesh than the energies' moved an energy of adsorption by up to 0.01 eV (0.5%), a wider cell (where the site was the same) by 0.01 eV (0.6%), and more held layers by 0.07 eV (3.3%), where the percentages are of those energies' mean size.", "method": "Plane-wave PAW DFT in our DFT code. rev-vdW-DF2 made the structures and vibrations, from starts that learned potentials proposed, and r²SCAN+rVV10, optB88-vdW and RPBE are single points on those structures. optB88-vdW is close kin to rev-vdW-DF2, so their agreement shows little. RPBE has no dispersion, so it binds large fragments too weakly, to the slab and to each other. A star marks what is adsorbed. Energies are electronic, with no zero-point energy unless they say so. PET-MAD ran with D3 dispersion. The slab is Ru100, with its lowest 50 atoms held, in a cell of 1.59 nm² by 27.5 Å, with a dipole correction. Its k-mesh is 2×2 shifted for structures and 3×3 shifted for energies, which are extrapolated from a Gaussian smearing of 0.2 eV. Each energy had a search for lower electronic states. rev-vdW-DF2's also tested for a magnet, and the other methods have spin only where it found one. In a bond or a structure the slab's atoms are marked (s) and the layer's (l), and z is from the slab's highest atom under the layer alone. Atoms count as bonded within 1.22 times the sum of their covalent radii plus 0.1 Å, and hollows of different stacking aren't told apart. Wavenumbers are with the slab held still, so by the reduced mass the stretch of a bond to one of its atoms is too low, by up to about half where that atom is much the lighter. The layer is held still too, so the stretch of a heavy atom's bond to one of its light atoms can be several times too low. The layer's copies are spectators, and whatever the equation names is added to them. Every structure has that same count, which stay whole on the slab but are arranged anew, and its energy is taken against the layer alone, as its own search arranged it, which needn't be the lowest way. What is added can squeeze the spectators into the rest of a small cell, which can cost more than on a wide face at this coverage. Only a metal atom that is added, bare or in a complex, may bond to spectators, and not if one of its ligands is their like. Any other bond to one counts as another species, and so as another step. Whether such a layer would form, or last at a process's temperature, isn't tested here. Each reactant and product is at its lowest found, in a cell of its own with the whole layer. But Ru(PhEt)(chd)* was sought by landing the free molecule, so a lower form may lie behind a barrier. A path may pass through such a form, and the values still count from the given one.", "the_layer_alone_in_rev-vdW-DF2": {"copies_by_their_bonds": {"C to 1 Ru (×5)": 2}}, "search": "The learned potential PET-MAD began 64 scans, tried tops in 64 further arrangements of the spectators, and refined the lowest. DFT tried 2 of its lowest paths, and a lower one may exist. Moves between sites, of the spectators too, are taken to be faster than the step.", "known_errors": ["Against 15 barriers of small molecules on Ru, Rh, Ir and NiAl, derived from measurements (three are those of functionals that match molecular beams, one of them RPBE), the mean absolute error was 0.41 eV (46% of the mean size) in rev-vdW-DF2, 0.50 (55%) in r²SCAN+rVV10, 0.35 (39%) in optB88-vdW and 0.16 (18%) in RPBE. On average rev-vdW-DF2 put the 7 from the gas 0.56 eV (77%) too low, the 5 splittings on the surface 0.29 eV (31%) too low and the 3 recombinations 0.28 eV (22%) too high. In rev-vdW-DF2, 29 differences between them of over 0.2 eV (0.87 on average) were 58% off, and 86% had the right sign. So rev-vdW-DF2 missed our pass mark (0.2 eV and 25%, with differences under 50% off and 85% right in sign). RPBE met it. Trends between faces are barely tested. No measured case had a halogen, a precursor or a large ligand, or was on Mo or a silicide.", "In all 26 whole reactions that were checked against tabulated enthalpies (of metal halides, carbonyls and RuO₄), all four methods put the way from the gaseous precursor to the film too far uphill, by a mean 1.6 to 1.9 eV a molecule (47% to 57% of the mean size). Their spread doesn't show this error, and how it's shared among the steps is unknown.", "That check is of clean faces. Among spectators only two values were checked, water's binding among O on Ru and CO's barrier to burning among O on Rh (with 0.44 of a layer, against the measured 0.5), and the mean absolute error was 0.18 eV (20% of the mean size) in rev-vdW-DF2, 0.33 (37%) in r²SCAN+rVV10, 0.18 (21%) in optB88-vdW and 0.27 (30%) in RPBE. These are too few for a pass.", "A lower arrangement may exist. A fragment that is no step's reactant has seldom had such a start.", "Of 161 random states and tops on covered faces, a search twice as long from another seed found one lower by over 0.1 eV for 29 (18%), by 1.12 eV at most, and only a higher one for 25. It found one for 1 of the 2 that had none.", "In 14 random cases with no spin in the narrower cells, VASP's r²SCAN+rVV10 gave the saddles' heights over their two ends within 0.008 eV of this program's on average (1.0% of their mean size), and 0.04 eV at worst."], "outcome": "On the lowest proposed path DFT couldn't converge this step's saddle, so the barrier is only an estimate, which may be too high or too low. The top is no stationary point: DFT relaxed it with its reacting coordinates held where PET-MAD's path was highest, and with springs on any other bond within the adsorbate that was about to part. Its distances from the slab were held too, as a first relaxation slid away from that point or was otherwise unsound. ", "in_rev-vdW-DF2": {"apart": {"Ru(PhEt)(chd)*": "C to 1 Ru (×5)", "chd*": "C to 1 Ru (×3); C to 2 Ru; H to 1 Ru"}, "at_the_top": {"bonds_to_the_slab_Å": {"C20–Ru(s)": [2.27, 2.36, 2.39], "H21–Ru(s)": [1.83], "C22–Ru(s)": [2.2], "C32–Ru(s)": [2.22]}, "own_bonds_Å": {"C2–C6": 1.53, "Ru1–C9": 2.16, "C6–C9": 1.51, "Ru1–C10": 2.13, "C9–C10": 1.44, "Ru1–C12": 2.19, "C10–C12": 1.43, "Ru1–C14": 2.21, "C12–C14": 1.43, "Ru1–C16": 2.33, "C14–C16": 1.42, "Ru1–C18": 2.29, "C9–C18": 1.43, "C16–C18": 1.4, "Ru1–C20": 2.29, "C20–H21": 1.21, "Ru1–C22": 2.14, "C20–C22": 1.51, "Ru1–C24": 2.19, "C22–C24": 1.45, "C24–C26": 1.51, "C26–C29": 1.52, "C20–C32": 1.48, "C29–C32": 1.52}, "bader_charge_e": -0.24, "bader_charges_e": {"Ru1": 0.64, "C2": 0.03, "C6": 0.05, "C9": -0.06, "C10": -0.09, "C12": -0.08, "C14": -0.1, "C16": -0.07, "C18": -0.08, "C20": -0.3, "C22": -0.27, "C24": -0.12, "C26": 0.04, "C29": 0.06, "C32": -0.16}, "work_function_eV": {"the_layer_alone": 3.92, "with_it": 3.33}, "wavenumbers_cm-1": "14 42 43 64 71 87 92 107 128 149 174 192 205 231 255 279 283 327 356 387 407 422 440 478 503 523 541 553 604 644 659 707 730 744 783 788 791 815 831 856 867 881 896 927 928 949 954 971 982 991 1010 1041 1043 1071 1071 1120 1130 1135 1158 1178 1179 1231 1238 1259 1292 1295 1301 1317 1335 1341 1356 1376 1389 1393 1406 1422 1432 1438 1449 1461 1508 1866 2623 2770 2865 2891 2920 2933 2951 2953 2985 2999 3001 3003 3004 3064 3067 3086 3100", "to_the_nearest_spectators_Å": ["H30–H(l) 2.20", "H33–H(l) 2.21"]}}, "notes": ["The clean face's top is no saddle.", "In RPBE the reactant lies above the free molecule at this structure, so barriers and rates from that state mean little there."], "doubts": ["The barrier to getting through the layer from the gas has no estimate here, and may be what limits this step."], "run_times": ["a search for a fragment's layers with the learned potential PET-MAD (208 atoms): 3,954 s on 16 vCPUs (AMD EPYC).", "anneals by molecular dynamics, and relaxations with a learned potential, and not DFT (136 atoms): 114 s on one shared H100.", "relaxations with a learned potential, and not DFT (136 atoms): 2 s on one shared H100.", "rev-vdW-DF2 relaxation of a slab in our DFT code, 4 runs (136 atoms): 252 to 344 s each on 16 vCPUs (AMD EPYC).", "rev-vdW-DF2 single point on a slab in our DFT code, with a search for lower electronic states, 4 runs (136 to 169 atoms): 95 to 1,304 s each on 16 vCPUs (AMD EPYC, Intel Xeon).", "a search for a fragment's poses with the learned potential PET-MAD (133 atoms): 677 s on 16 vCPUs (AMD EPYC).", "a search for a step's saddles with the learned potential PET-MAD, 2 runs (133 to 169 atoms): 5,981 to 9,503 s each on 16 vCPUs (AMD EPYC).", "a search for a fragment's poses among spectators with the learned potential PET-MAD (169 atoms): 624 s on 16 vCPUs (AMD EPYC).", "rev-vdW-DF2 search for a saddle and its ends in our DFT code, with the learned potential PET-MAD choosing the steps (169 atoms): 26,034 s on 16 vCPUs (Intel Xeon).", "r²SCAN+rVV10 single point on a slab in our DFT code, with a search for lower electronic states, 2 runs (136 to 169 atoms): 548 to 578 s each on 16 vCPUs (AMD EPYC).", "optB88-vdW single point on a slab in our DFT code, with a search for lower electronic states, 2 runs (136 to 169 atoms): 172 to 320 s each on 16 vCPUs (AMD EPYC, Intel Xeon).", "RPBE single point on a slab in our DFT code, with a search for lower electronic states, 2 runs (136 to 169 atoms): 134 to 489 s each on 16 vCPUs (AMD EPYC, Intel Xeon).", "rev-vdW-DF2 relaxation of a held top in our DFT code, with the learned potential PET-MAD choosing the steps (169 atoms): 604 s on 16 vCPUs (Intel Xeon).", "rev-vdW-DF2 force constants of an adsorbate by finite differences in our DFT code, 6 runs (169 atoms): 1,773 to 2,697 s each on 16 vCPUs (AMD EPYC, Intel Xeon)."]}